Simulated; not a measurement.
{"formula": "C10H17Cl5ORuS2", "space_group": "P-1", "property": "effective masses", "method": {"name": "r²SCAN+rVV10 without spin–orbit coupling or phonons, as the bare bands' conductivity masses, averaged over each edge's carriers at 300 K", "program": "The DFT code and BoltzTraP2 26.3.1"}, "notes": ["A carrier's mass is the harmonic mean over directions.", "The distance to the next band is the least at one k-point, among the states within 0.1 eV of the edge.", "A density-of-states mass gives the effective density of states at 300 K, and can lie under the conductivity mass where a band isn't parabolic.", "Values are capped at 50 mₑ. A heavier mass is only rough, and the interpolation's noise can make it far too light.", "Coordinates of k are in the reciprocal axes of the conventional cell.", "The remaining notes are on the crystal's structure and ground state.", "In a crystal of molecules, the gap in r²SCAN+rVV10 was typically 35 to 45% narrower than by G₀W₀ in our tests."], "structure": {"cell": {"a": 8.663, "b": 9.349, "c": 11.181, "alpha": 74.92, "beta": 84.83, "gamma": 72.86}, "sites": [["Ru", "2i", 0.0737, 0.0667, 0.1139], ["H", "2i", 0.0136, 0.2711, 0.7469], ["H", "2i", 0.0197, 0.3693, 0.8637], ["H", "2i", 0.0503, 0.1349, 0.3771], ["H", "2i", 0.1454, 0.9748, 0.4979], ["H", "2i", 0.1997, 0.451, 0.2646], ["H", "2i", 0.2062, 0.6791, 0.6944], ["H", "2i", 0.2432, 0.2426, 0.4294], ["H", "2i", 0.261, 0.5033, 0.0402], ["H", "2i", 0.2792, 0.6001, 0.2791], ["H", "2i", 0.3209, 0.7444, 0.9288], ["H", "2i", 0.3354, 0.2158, 0.2199], ["H", "2i", 0.372, 0.0591, 0.4963], ["H", "2i", 0.3873, 0.7671, 0.0674], ["H", "2i", 0.4406, 0.4891, 0.1138], ["H", "2i", 0.4745, 0.9576, 0.1826], ["H", "2i", 0.5052, 0.878, 0.3432], ["H", "2i", 0.484, 0.8532, 0.6939], ["C", "2i", 0.0546, 0.6783, 0.1802], ["C", "2i", 0.1642, 0.0512, 0.4096], ["C", "2i", 0.2177, 0.5626, 0.2168], ["C", "2i", 0.2461, 0.1079, 0.0203], ["C", "2i", 0.2717, 0.5983, 0.64], ["C", "2i", 0.2973, 0.1265, 0.4158], ["C", "2i", 0.3053, 0.722, 0.0291], ["C", "2i", 0.3145, 0.5557, 0.0965], ["C", "2i", 0.4001, 0.1268, 0.2974], ["C", "2i", 0.4266, 0.9687, 0.274], ["O", "2i", 0.355, 0.1417, 0.9655], ["S", "2i", 0.0997, 0.8359, 0.0593], ["S", "2i", 0.2281, 0.9346, 0.2951], ["Cl", "2i", 0.0108, 0.3219, 0.147], ["Cl", "2i", 0.1336, 0.5892, 0.5361], ["Cl", "2i", 0.1574, 0.9751, 0.7512], ["Cl", "2i", 0.345, 0.4159, 0.7442], ["Cl", "2i", 0.4326, 0.6647, 0.5593]], "relaxed_in": "r²SCAN+rVV10", "starting_structure": "a measured one from the Crystallography Open Database"}, "values": {"electron_mass_mₑ": 19, "electron_masses_by_direction_mₑ": {"at 9° from b": 11, "at 20° from the normal to the ab plane": 19, "at 19° from the normal to the bc plane": "over 50"}, "electron_density_of_states_mass_mₑ": 7.3, "effective_density_of_conduction_states_at_300_K_per_cm3": 5e+20, "conduction_bottom_at": "zone-boundary point k = (0.5, 0.5, 0)", "distance_to_the_next_conduction_band_eV": 0.13, "hole_mass_mₑ": 19, "hole_masses_by_direction_mₑ": {"along b": 6.5, "at 3° from the normal to the ab plane": "over 50", "at 2° from the normal to the bc plane": "over 50"}, "hole_density_of_states_mass_mₑ": 11, "effective_density_of_valence_states_at_300_K_per_cm3": 8.6e+20, "valence_top_at": "zone-boundary point k = (0.5, 0, 0.5)", "distance_to_the_next_valence_band_eV": 0.16}, "ground_state": {"method": "r²SCAN+rVV10", "program": "dft", "energy_above_hull_meV_per_atom": 115, "magnetic_order": "none"}, "notes_on_the_results": {"notes": ["Electrons, whose edge lies at the zone-boundary point k = (0.5, 0.5, 0): 11.0 mₑ at 9° from b, 18.8 at 20° from the normal to the ab plane and 62 at 19° from the normal to the bc plane, with a harmonic mean of 18.7. Their density-of-states mass, with all bands and valleys, is 7.35 mₑ. At the edge's own wavevector, the next band lies 0.22 eV higher. Among the states within 0.1 eV of the edge, that vertical distance falls to about 0.13 eV.", "Holes, whose edge lies at the zone-boundary point k = (0.5, 0, 0.5): 6.54 mₑ along b, 510 at 3° from the normal to the ab plane and 1500 at 2° from the normal to the bc plane, with a harmonic mean of 19.3. Their density-of-states mass, with all bands and valleys, is 10.6 mₑ. At the edge's own wavevector, the next band lies 0.22 eV lower. Among the states within 0.1 eV of the edge, that vertical distance falls to about 0.16 eV."], "on_the_method": {"known_error": "We have no test on crystals of molecules or on bands as narrow as its electrons' and holes', whose masses depend strongly on the functional, and whose real carriers often hop as small polarons."}}, "run_times": {"this_property": ["r²SCAN+rVV10 single point with band energies, 4 runs (72 atoms, 12 k-points): from 18 s (bands at 38 k-points) to 85 s (bands at 320 k-points) on 16 vCPUs (AMD EPYC), summing to 4.1 min.", "BoltzTraP2, band interpolation and Boltzmann transport (72 atoms, 6 bands, 255 irreducible k-points): 2 s on 4 vCPUs (AMD EPYC).", "Together these used 65 vCPU-minutes."]}}